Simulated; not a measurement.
{"formula": "Cu2MnGeTe2S2", "space_group": "C2", "property": "band gap", "method": {"name": "HSE06, without phonons or spin–orbit coupling, but for the values that name the coupling", "program": "dft", "known_error": "In our tests on 44 magnetic insulators of 3d metals, HSE06 missed the measured gap, mostly an edge of absorption, by 0.7 eV on average, and was usually too wide."}, "notes": ["Whether the gap is direct is judged in the zone of the magnetic cell, which is twice as large as the crystal's primitive cell and folds its bands.", "That is with the moments along c, and is only an estimate, since a magnet's band edges may be other states in the two methods.", "The remaining notes are on the crystal's structure and ground state.", "r²SCAN can choose the wrong magnetic order, or give one to a crystal that really has none."], "structure": {"cell": {"a": 12.451, "b": 5.735, "c": 5.756, "beta": 116.05}, "sites": [["Cu", "4c", 0.2496, 0, 0.3016], ["Mn", "2a", 0, 0.5437, 0], ["Ge", "2b", 0, 0.9681, 0.5], ["Te", "4c", 0.1365, 0.237, 0.8784], ["S", "4c", 0.1272, 0.7549, 0.3899]], "relaxed_in": "r²SCAN", "starting_structure": "a calculated one from the Open Quantum Materials Database"}, "values": {"band_gap_eV": 1.29, "gap_type": "direct", "least_direct_gap_eV": 1.29, "band_gap_with_spin_orbit_eV": 1.24}, "ground_state": {"method": "r²SCAN", "program": "dft", "energy_above_hull_meV_per_atom": 69, "band_gap_eV": 0.61, "band_gap_with_spin_orbit_eV": 0.56, "magnetic_order": "antiferromagnetic"}, "notes_on_the_results": {"notes": ["The gap with spin–orbit coupling is HSE06's, less the 0.05 eV that the coupling takes from the gap in r²SCAN on this structure."]}, "run_times": {"this_property": ["HSE06 single point with band energies (16 atoms, 24 k-points, bands at 5 k-points, spin-polarised): 2.0 min on 16 vCPUs (AMD EPYC)."]}}